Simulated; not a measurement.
{"formula": "La3AgSn3", "space_group": "C2/m", "property": "electric field gradients and quadrupole couplings", "method": {"name": "r²SCAN", "program": "dft", "known_error": "In our tests on 74 crystals, 83 quadrupole couplings of various elements lay typically 10% from the measured ones, and within 25% four times in five, though small ones can be far off."}, "notes": ["The gradients are for atoms at rest. Vzz is the tensor's principal value of largest size. A coupling is the size of eQVzz/h, for the isotope's tabulated quadrupole moment Q (Stone, IAEA, INDC(NDS)-0833, 2021). A site's number counts its element's sites in the structure's order.", "Spin–orbit coupling is left out, which can move the gradients at and beside Sn. In our tests it moved some heavy elements' by next to nothing, and Bi's in Bi₂Se₃ by over half."], "caution": "Some of these results are doubtful; see the notes after them.", "structure": {"cell": {"a": 11.848, "b": 4.803, "c": 15.598, "beta": 110.05}, "sites": [["La", "4i", 0.0394, 0, 0.3846], ["La", "4i", 0.0968, 0, 0.9223], ["La", "4i", 0.2432, 0, 0.2259], ["Ag", "4i", 0.2588, 0, 0.6053], ["Sn", "4i", 0.3668, 0, 0.4529], ["Sn", "4i", 0.3733, 0, 0.9239], ["Sn", "4i", 0.4679, 0, 0.7666]], "relaxed_in": "r²SCAN", "starting_structure": "a calculated one from the Alexandria database"}, "values": {"sites": {"La1": {"Vzz_1e21_V_per_m2": 6.4, "asymmetry": 0.56, "Vzz_axis": "at 82° to its shortest bond (to Sn)", "isotope": "139La", "quadrupole_coupling_size_MHz": 31.9, "highest_NQR_line_MHz": 6.6}, "La2": {"Vzz_1e21_V_per_m2": -2.54, "asymmetry": 0.71, "Vzz_axis": "at 82° to its shortest bond (to Sn)", "isotope": "139La", "quadrupole_coupling_size_MHz": 12.7, "highest_NQR_line_MHz": 2.57}, "La3": {"Vzz_1e21_V_per_m2": -3.76, "asymmetry": 0.7, "Vzz_axis": "towards a neighbouring Sn", "isotope": "139La", "quadrupole_coupling_size_MHz": 18.7, "highest_NQR_line_MHz": 3.81}, "Ag": {"Vzz_1e21_V_per_m2": 3.92, "asymmetry": 0.55}, "Sn1": {"Vzz_1e21_V_per_m2": 16.4, "asymmetry": 0.3}, "Sn2": {"Vzz_1e21_V_per_m2": -15.6, "asymmetry": 0.25}, "Sn3": {"Vzz_1e21_V_per_m2": 14.3, "asymmetry": 0.67}}}, "ground_state": {"method": "r²SCAN", "program": "dft", "energy_above_hull_meV_per_atom": 27, "magnetic_order": "none"}, "notes_on_the_results": {"notes": ["At Ag, Sn1, Sn2 and Sn3, a coarser mesh of k-points may change the gradient by up to a quarter, or by 0.04 × 10²¹ V/m² where it is small."]}, "run_times": {"this_property": ["r²SCAN single point with electric field gradients, 2 runs (14 atoms): 19 s (240 k-points) and 24 s (432 k-points) on 16 vCPUs (AMD EPYC)."]}}